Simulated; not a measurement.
{"formula": "Ca2NiAl3", "space_group": "P6_3/mmc", "property": "surface energy and work function", "of": {"face": "(1 0 -1 0)", "termination": "Ca2Al, with 2 Al at 0.82 Å beneath it as cut"}, "method": {"name": "r²SCAN on a slab", "program": "dft", "known_error": "In our r²SCAN tests, work functions were 0.2 eV too low on average and up to 0.7 (37 faces of 16 crystals), and five elements' mean surface energies within 21% of measurement; compounds' are untested."}, "notes": ["The slab has no spin, so any moment that Ni would take up at the face is left out.", "The surface stress is rough: in our test on one face of a metal, it went from 0.8 to 1.9 N/m with the mesh and the thickness.", "The cut breaks 25.0 Ca–Al (3.13 to 3.25 Å), 8.3 Al–Al (2.92 Å), 8.3 Ca–Ca (3.37 Å) and 8.3 Ca–Ni (3.26 Å) bonds per nm², for the two new faces together.", "The slab is bare and stoichiometric. A learned potential (PET-OMat) chose its cut and starting positions, from which r²SCAN relaxed it. A reconstruction may have been missed, and no other thickness was tried."], "values": {"surface_energy_J_per_m2": 0.93, "work_function_eV": 2.96, "tensile_surface_stress_averaged_over_directions_N_per_m": 1.4, "outer_atoms_move_out_from_slab_middle_A": {"Al": 0.01, "Ca": 0.11}}, "structure": {"cell": {"a": 5.591, "c": 8.58}, "sites": [["Ca", "4f", "1/3", "2/3", 0.0567], ["Ni", "2a", 0, 0, 0], ["Al", "6h", 0.841, 0.682, 0.25]], "relaxed_in": "r²SCAN", "starting_structure": "a calculated one from the Alexandria database", "slab": {"atoms": 36, "thickness_A": 14.5, "surface_cell": {"a": 5.59, "b": 8.58, "gamma": 90.0}}}, "ground_state": {"method": "r²SCAN", "program": "dft", "energy_above_hull_meV_per_atom": 36, "magnetic_order": "none"}, "run_times": {"this_property": ["The learned potential PET-OMat, first guess at the structure, which DFT may not use (12 atoms): 8 s on 4 vCPUs (Intel Xeon).", "The learned potential PET-OMat, screening and relaxations of candidate slabs, 3 runs (at most 112 atoms): from 48 s (1 face) to 4.1 min (12 faces) on 16 vCPUs (AMD EPYC), summing to 6.4 min.", "r²SCAN relaxation in a fixed cell, 6 runs (cell with vacuum): from 20 s (24 atoms, 49 k-points, 4 steps) to 4.4 min (72 atoms, 16 k-points, 8 steps) on 16 vCPUs, summing to 8.6 min.", "r²SCAN single point, 10 runs: from 15 s (12 atoms, 980 k-points) to 2.9 min (36 atoms, 60 k-points, cell with vacuum) on 16 vCPUs, summing to 10 min.", "r²SCAN single point (12 atoms, 800 k-points): 31 s on 4 vCPUs (Intel Xeon).", "Together these used 6.8 vCPU-hours.", "These runs were for 6 cuts of its faces together."]}}